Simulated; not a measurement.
{"formula": "Mn2SiO4", "space_group": "Pnma", "property": "the elastic constants, and the bulk, shear and Young's moduli", "method": {"name": "small strains, starting from the crystal as relaxed in rev-vdW-DF2", "program": "VASP 6.6.1", "run_in": "rev-vdW-DF2", "as_run": ["VASP strained the relaxed crystal, in rev-vdW-DF2."], "in_general": "The cell is strained slightly along each independent direction, its atoms are relaxed, and the elastic constants are read from the stresses, in the ground state's own method and magnetic order. The moduli are Hill's means for a dense polycrystal at 0 K. They say how a perfect crystal gives at first, and nothing of when it yields or breaks. Our DFT code, VASP or ABINIT gives the forces and stresses, and our own scripts fit the constants to them. Outside our DFT code they also relax the atoms, and they correct VASP's stress for its cutoff."}, "notes": ["VASP strained the relaxed crystal, in rev-vdW-DF2."], "values": {"bulk_modulus_in_GPa": 121, "shear_modulus_in_GPa": 43, "Young's_modulus_in_GPa": 116}, "structure": {"cell": {"a": 10.517, "b": 6.255, "c": 4.91}, "sites": [["Mn", "4a", 0, 0, 0], ["Mn", "4c", 0.2169, 0.25, 0.4821], ["Si", "4c", 0.4026, 0.25, 0.9267], ["O", "4c", 0.0485, 0.25, 0.7119], ["O", "4c", 0.4057, 0.25, 0.2593], ["O", "8d", 0.1649, 0.5388, 0.2841]], "relaxed_in": "rev-vdW-DF2", "starting_structure": "a measured one from the Crystallography Open Database"}, "notes_on_the_results": {"notes": ["Elastic constants in GPa (atoms relaxed under strains of about 1%, x along a and y in the plane of a and b): C₁₁ = 149, C₁₂ = 87.7, C₁₃ = 81.4, C₂₂ = 201, C₂₃ = 93.9, C₃₃ = 236, C₄₄ = 40.8, C₅₅ = 44.7, C₆₆ = 30.3.", "A polycrystal, by Hill's mean: bulk modulus 121 GPa, shear modulus 43.2 GPa, Young's modulus 116 GPa, Poisson's ratio 0.34."]}, "run_times": {"this_calculation": ["The learned potential PET-OMat, finite-difference Hessian to precondition DFT's relaxation, 7 runs (28 atoms): 10 to 11 s each on 4 vCPUs (Intel Xeon), summing to 76 s.", "VASP, rev-vdW-DF2 relaxation in a fixed cell for the elastic constants, 7 runs (28 atoms, 60 k-points, spin-polarised): from 8.8 min (2 steps) to 29 min (5 steps) on 32 vCPUs, summing to 2.0 h.", "Together these used 63 vCPU-hours."]}}